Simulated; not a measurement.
{"fragment": "Ti(N(CH3)2)CpN", "formula": "TiC7H11N2", "abbreviations": {"Cp": "cyclopentadienyl, C5H5"}, "face": "TiN(100)", "about": "Part of a network of reactions for the thermal atomic layer deposition of TiN on itself. The slab was cut from the crystal at rev-vdW-DF2's lattice (a = 4.230 Å), and is 6.4 Å thick, with its lowest 50% of atoms held and N and Ti outermost. In rev-vdW-DF2 it had the lowest surface energy of 6 endings with the film's own formula, of 6 low-index faces that aren't polar, each in its smallest cell. In rev-vdW-DF2's tests of this slab with Cl, CO and an adatom, a finer k-mesh than the energies' moved an energy of adsorption by up to 0.03 eV (1.4%), a wider cell (where the site was the same) by 0.010 eV (0.5%), and more held layers by 0.12 eV (6.2%), where the percentages are of those energies' mean size. Its low work function can bring the program's warning of density in the vacuum, but 7.5 Å more vacuum moved the energies of NH₃, NH₂ and Br by under 0.001 eV (0.1% of their binding). Vibrations are taken on a rigid slab, so by the reduced mass the stretch of a bond to one of its N, other than H's, can be a quarter or more too low.", "method": "Plane-wave PAW DFT. rev-vdW-DF2 made the structures and vibrations, from starts that learned potentials proposed, and r²SCAN+rVV10, optB88-vdW and RPBE are single points on those structures. optB88-vdW is close kin to rev-vdW-DF2, so their agreement shows little, and RPBE has no dispersion, so it binds large fragments too weakly. A star marks what is adsorbed. Each fragment is alone in its cell on a clean face, where a film that grows is crowded and rough. Energies are electronic, with no zero-point energy unless they say so. The slab is Ti60N60, with its lowest 60 atoms held, in a cell of 1.34 nm² by 25 Å, with a dipole correction. Its k-mesh is 2×2 shifted for structures and 2×2 shifted for energies, which are extrapolated from a Gaussian smearing of 0.2 eV. Each energy had a search for lower electronic states. rev-vdW-DF2's also tested for a magnet, and the other methods have spin only where it found one. Free molecules and solids were relaxed in rev-vdW-DF2 too, in cells and meshes of their own, and each method has one cutoff for them and the slab. Atoms count as bonded within 1.22 times the sum of their covalent radii plus 0.1 Å, and hollows of different stacking aren't told apart. Wavenumbers are with the slab held still, so by the reduced mass the stretch of a bond to one of its atoms is too low, by up to about half where that atom is much the lighter.", "search": "The learned potential PET-MAD relaxed 112 starts, which were made by docking it at random sites. It then tried 96 changes to the lowest. Another learned potential relaxed 144 more starts. DFT relaxed 2 of the proposed structures.", "known_errors": ["Against 9 binding energies of H, O and small molecules on Ru, Rh and Ir, derived from measurements, the mean absolute error was 0.33 eV (29% of the mean size) in rev-vdW-DF2, 0.49 (43%) in r²SCAN+rVV10, 0.33 (29%) in optB88-vdW and 0.29 (25%) in RPBE. In rev-vdW-DF2, all of them were too strong. RPBE's error is mostly that of NH₃ and two alkanes, which it binds too weakly or not at all. In rev-vdW-DF2, 7 differences between them of over 0.2 eV (0.61 on average) were 25% off, and 100% had the right sign. So rev-vdW-DF2 missed our pass mark (0.2 eV and 25%, with differences under 50% off and 85% right in sign). Trends between faces are barely tested. No measured case had a halogen, a precursor or a large ligand, or was on Mo or a compound.", "In all 26 whole reactions that were checked against tabulated enthalpies (of metal halides, carbonyls and RuO₄), all four methods put the way from the gaseous precursor to the film too far uphill, by a mean 1.6 to 1.9 eV a molecule (47% to 57% of the mean size). Their spread doesn't show this error, and how it's shared among the steps is unknown.", "A random 75 early fragments were searched again, about three times as hard and from another seed. In rev-vdW-DF2 that found a state over 0.1 eV lower (3% of a mean formation energy) in 6 of them, by at most 0.8 eV. The larger ones among them had had about 50 to 65 starts on PET-MAD, where later ones have 112."], "first_starts_that_became_something_else_on_PET-MAD": {"TiH(cyclo[CCHCHCHCH])(N(CH3)2)N*": 1, "Ti([CH]1[CH][N]2[CH][CH][CH]12)(N(CH3)2)*": 1}, "formation_energy_eV": {"reaction": "Ti(solid) + 7 CH4(g) + 2 NH3(g) → Ti(N(CH3)2)CpN* + 11.5 H2(g)", "rev-vdW-DF2": 4.26, "r²SCAN+rVV10": 4.75, "optB88-vdW": 3.8, "RPBE": 7.35, "range": "3.55 eV, 70% of their mean size (0.95 eV without RPBE)", "signs": "agree"}, "in_rev-vdW-DF2": {"bonded": "Ti to 1 N and 4 Ti; N to 1 Ti (×2)", "bonds_to_the_slab_Å": {"Ti1–N(s)": [2.05], "Ti1–Ti(s)": [2.78, 2.95, 3.28, 3.31], "N6–Ti(s)": [2.25], "N21–Ti(s)": [1.84]}, "own_bonds_Å": {"Ti1–N6": 2.1, "C2–N6": 1.47, "N6–C7": 1.47, "Ti1–C11": 2.48, "Ti1–C13": 2.4, "C11–C13": 1.44, "Ti1–C15": 2.39, "C13–C15": 1.42, "Ti1–C17": 2.43, "C15–C17": 1.42, "Ti1–C19": 2.5, "C11–C19": 1.41, "C17–C19": 1.42, "Ti1–N21": 1.77}, "bader_charge_e": -0.6, "bader_charges_e": {"Ti1": 1.74, "C2": 0.32, "N6": -1.14, "C7": 0.3, "C11": -0.18, "C13": -0.2, "C15": -0.11, "C17": -0.14, "C19": -0.12, "N21": -1.19}, "work_function_eV": {"clean": 3.18, "with_it": 3.34}, "d_band_centre_of_the_bonded_atoms_when_clean_eV": 0.79, "largest_move_of_a_slab_atom_Å": 0.39, "wavenumbers_cm-1": "54 81 86 104 121 171 183 191 214 251 255 261 286 293 339 342 380 426 504 601 604 613 758 765 776 792 826 830 874 880 918 981 1002 1019 1040 1052 1059 1103 1106 1118 1203 1233 1344 1351 1364 1389 1416 1418 1423 1429 1440 1456 2792 2801 2888 2892 3022 3046 3070 3102 3129 3152 3158", "poses_and_their_eV_above_it_on_the_structures_mesh": [["Ti to 1 N and 4 Ti; N to 1 Ti (×2)", 0.0], ["Ti to 1 N and 4 Ti; N to 1 Ti (×2)", 0.77]], "structure_Å": "Ti1 0.00 0.00 2.15; C2 1.67 -2.58 2.76; H3 2.55 -3.16 2.43; H4 0.76 -3.11 2.44; H5 1.70 -2.57 3.87; N6 1.71 -1.22 2.23; C7 2.91 -0.57 2.77; H8 3.82 -1.14 2.48; H9 2.89 -0.56 3.88; H10 2.98 0.46 2.43; C11 -2.05 -1.18 2.91; H12 -2.57 -1.95 2.35; C13 -2.29 0.24 2.84; H14 -3.06 0.73 2.25; C15 -1.48 0.87 3.82; H16 -1.41 1.94 4.00; C17 -0.72 -0.14 4.47; H18 0.03 0.03 5.24; C19 -1.08 -1.39 3.92; H20 -0.69 -2.36 4.22; N21 0.78 1.58 2.06; Ti(s) -2.13 1.04 -0.12; Ti(s) 0.86 1.82 0.23; Ti(s) -1.40 -1.94 -0.13; Ti(s) 1.60 -1.19 -0.02; N(s) -0.27 -0.09 0.12"}, "run_times": ["a search for a fragment's poses with the learned potential PET-MAD (141 atoms): 1,207 s on 16 vCPUs (AMD EPYC).", "relaxations with a learned potential, and not DFT (141 atoms): 37 s on one shared H100.", "rev-vdW-DF2 relaxation of a slab, 3 runs (120 to 141 atoms): 53 to 1,298 s each on 16 vCPUs (AMD EPYC, Intel Xeon).", "rev-vdW-DF2 single point on a slab, with a search for lower electronic states, 3 runs (120 to 141 atoms): 85 to 949 s each on 16 vCPUs (AMD EPYC, Intel Xeon).", "r²SCAN+rVV10 single point on a slab, with a search for lower electronic states, 2 runs (120 to 141 atoms): 207 to 297 s each on 16 vCPUs (AMD EPYC, Intel Xeon).", "optB88-vdW single point on a slab, with a search for lower electronic states, 2 runs (120 to 141 atoms): 63 to 116 s each on 16 vCPUs (AMD EPYC).", "RPBE single point on a slab, with a search for lower electronic states, 2 runs (120 to 141 atoms): 45 to 84 s each on 16 vCPUs (AMD EPYC, Intel Xeon).", "rev-vdW-DF2 force constants of an adsorbate by finite differences in the DFT code, 4 runs (141 atoms): 693 to 2,673 s each on 16 vCPUs (AMD EPYC, Intel Xeon)."]}